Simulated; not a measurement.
{"series": "Permittivity and gap: rutile TiO₂ with 2 Ga for Ti in 16 formula units, made neutral, in the lowest arrangement found, stress-free", "what_changes": "what makes it neutral", "about": "These values are gathered from the members' own records, and the series may have further members that aren't given here. A pair of members is compared in the methods that have both. The methods disagree on it if two put it in opposite orders, each by more than any stated margin, and it's otherwise too close to tell if one is within that margin. Signs are counted likewise. A percentage is null where the mean size is within the margin. Agreement between methods doesn't show that they're right.", "quantities": [{"quantity": "1000 over the mean static permittivity", "methods_and_checks": ["DFT in VASP at 0 K, in small ordered cells, from structures that the learned potential PET-MAD proposed. Each functional has its own relaxations. A ferroelectric cell's permittivity is that of one frozen domain. So a dopant or strain that makes it more polar can lower it here, and yet raise it at room temperature, by bringing the Curie point nearer. No such permittivity has a check against measurements. Of the checks against measurements that bear on such cells, r²SCAN+rVV10 passed 1 and missed 3, as the members' records say. It missed the check of changes with doping and alloying. A doped cell is one arrangement in one shape of cell, either of which can decide the sign of a change. Undoped rutile TiO₂ is much too soft here. Its permittivity in r²SCAN+rVV10 is about 270 along a and 440 along c, against a measured 90 and 167 at room temperature, and 115 and 251 at 4 K (Samara and Peercy). So it probably turns polar too readily with strain or dopants. In PBEsol even the stress-free crystal distorts, by its vibration at (½, ½, ¼), which the real one doesn't."], "agreement": {"margin": 0.3, "all methods": {"on_each_pair's_order": {"agree": 0, "disagree": 3}}}}, {"quantity": "the permittivity between fields of ±1 MV/cm along the most polarisable axis", "methods_and_checks": ["DFT in VASP at 0 K, in small ordered cells, from structures that the learned potential PET-MAD proposed. Each functional has its own relaxations. Of the checks against measurements that bear on such cells, r²SCAN+rVV10 passed none and missed 1, as the members' records say. A doped cell is one arrangement in one shape of cell, either of which can decide the sign of a change."], "agreement": {"margin": 6.4, "all methods": {"on_each_pair's_order": {"agree": 3, "disagree": 0}}}}, {"quantity": "the gap, in eV", "methods_and_checks": ["DFT in VASP at 0 K, in small ordered cells, from structures that the learned potential PET-MAD proposed. Each functional has its own relaxations, but for the hybrids and any G₀W₀, which are on the r²SCAN+rVV10 structures. Of the checks against measurements that bear on such cells, HSE06 passed 1 and missed none, as the members' records say. A doped cell is one arrangement in one shape of cell, either of which can decide the sign of a change."], "agreement": {"margin": 0.02, "all methods": {"on_each_pair's_order": {"agree": 3, "disagree": 0}}, "HSE06 against r²SCAN+rVV10": {"on_each_pair's_order": {"agree": 3, "disagree": 0}, "mean_difference": 1.12, "mean_absolute_difference_as_percent_of_the_mean_size": 50.7}, "dielectric-dependent hybrid against r²SCAN+rVV10": {"on_each_pair's_order": {"agree": 3, "disagree": 0}, "mean_difference": 0.87, "mean_absolute_difference_as_percent_of_the_mean_size": 39.5}}}]}